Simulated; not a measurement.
{"formula": "SrPb3Sn2Se6", "space_group": "C2/m", "property": "electric field gradients and quadrupole couplings", "method": {"name": "r²SCAN+rVV10", "program": "dft", "known_error": "In our tests on 74 crystals, 83 quadrupole couplings of various elements lay typically 10% from the measured ones, and within 25% four times in five, though small ones can be far off."}, "notes": ["The gradients are for atoms at rest. Vzz is the tensor's principal value of largest size. A coupling is the size of eQVzz/h, for the isotope's tabulated quadrupole moment Q (Stone, IAEA, INDC(NDS)-0833, 2021). A site's number counts its element's sites in the structure's order.", "Spin–orbit coupling is left out, which can move the gradients at and beside Pb and Sn. In our tests it moved some heavy elements' by next to nothing, and Bi's in Bi₂Se₃ by over half.", "We haven't compared a gradient at Pb1 and Pb2 with measurement, so the known error doesn't cover it.", "The remaining notes are on the crystal's structure and ground state.", "The ground state's two gaps alone don't show whether spin–orbit coupling has inverted the bands.", "Without spin–orbit coupling, the gap in r²SCAN+rVV10 of a compound of Pb, Bi or Po can be far wider than the real one, as it is in PbTe and Bi₂Te₃.", "With spin–orbit coupling a gap in r²SCAN+rVV10 is usually too narrow, unless the bands are inverted, so it needn't be nearer the real one than the gap without."], "caution": "Some of these results are doubtful; see the notes after them.", "structure": {"cell": {"a": 18.848, "b": 4.319, "c": 8.65, "beta": 103.17}, "sites": [["Sr", "2a", 0, 0, 0], ["Pb", "2c", 0, 0, 0.5], ["Pb", "4i", 0.3337, 0, 0.1677], ["Sn", "4i", 0.3324, 0, 0.6658], ["Se", "4i", 0.1678, 0, 0.0899], ["Se", "4i", 0.1689, 0, 0.5792], ["Se", "4i", 0.4973, 0, 0.748]], "relaxed_in": "r²SCAN+rVV10", "starting_structure": "a calculated one from the Alexandria database"}, "values": {"sites": {"Sr": {"Vzz_1e21_V_per_m2": 0.88, "asymmetry": 0.39, "Vzz_axis": "at 74° to its shortest bond (to Se)", "isotope": "87Sr", "quadrupole_coupling_size_MHz": 6.48, "highest_NQR_line_MHz": 1.07}, "Pb1": {"Vzz_1e21_V_per_m2": -2.58, "asymmetry": 0.28}, "Pb2": {"Vzz_1e21_V_per_m2": 1.97, "asymmetry": 0.48}, "Sn": {"Vzz_1e21_V_per_m2": -0.28, "asymmetry": 0.93}, "Se1": {"Vzz_1e21_V_per_m2": -9.57, "asymmetry": 0.0}, "Se2": {"Vzz_1e21_V_per_m2": -0.23, "asymmetry": 0.1}, "Se3": {"Vzz_1e21_V_per_m2": 9.79, "asymmetry": 0.08}}}, "ground_state": {"method": "r²SCAN+rVV10", "program": "dft", "energy_above_hull_meV_per_atom": 28, "magnetic_order": "none"}, "notes_on_the_results": {"notes": ["Where the asymmetry is near 1, Vzz's sign and axis say little."]}, "run_times": {"this_property": ["r²SCAN+rVV10 single point with electric field gradients (12 atoms, 135 k-points): 17 s on 16 vCPUs (Intel Xeon)."]}}